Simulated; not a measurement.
{"formula": "LaTiSi", "space_group": "P4/nmm", "property": "plasma frequency and Fermi velocity", "method": {"name": "r²SCAN", "program": "The DFT code and BoltzTraP2 26.3.1", "known_error": "In our tests on 28 metals, its plasma frequencies missed the measured ones by 13% in the median and were mostly too high, most of all in the magnets Fe and FeSn, at 1.7 and 2.6 times the measured."}, "notes": ["BoltzTraP2 interpolated the bands from 1176 irreducible k-points. The sums over the Fermi surface are at 300 K, without spin–orbit coupling, averaged over magnetic domains. The plasma frequency is Drude's, unscreened. All electrons are taken to have one mean free path λ, which isn't calculated. Correlations that make electrons heavier are left out.", "These are the figures of the magnetic order that is given, and can change much with that order.", "The remaining notes are on the crystal's structure and ground state.", "r²SCAN can give a metal moments that are too large, or that the real one lacks, and can choose the wrong order."], "caution": "The crystal's structure or ground state is in some doubt; see the notes after the results.", "values": {"plasma_frequency_eV": 1.88, "rms_fermi_velocity_1e5_m_per_s": 2.55, "resistivity_times_mean_free_path_1e-16_ohm_m2": 38.3, "lowest_plasma_frequency_eV": 1.74, "highest_plasma_frequency_eV": 2.13, "resistivity_times_mean_free_path_along_best_axis_1e-16_ohm_m2": 29.4, "resistivity_times_mean_free_path_along_worst_axis_1e-16_ohm_m2": 45.1}, "structure": {"origin_choice": 2, "cell": {"a": 4.126, "c": 8.242}, "sites": [["La", "2c", 0.25, 0.25, 0.3477], ["Ti", "2a", 0.75, 0.25, 0], ["Si", "2c", 0.25, 0.25, 0.7932]], "relaxed_in": "r²SCAN", "starting_structure": "a calculated one from the Alexandria database"}, "ground_state": {"method": "r²SCAN", "program": "dft", "energy_above_hull_meV_per_atom": 23, "magnetic_order": "antiferromagnetic"}, "notes_on_the_results": {"notes": ["The plasma frequency is 1.74 eV in the ab plane and 2.13 along c, with a root mean square of 1.88. On their own k-mesh, these sums have 0.48 states per eV and atom at the Fermi level.", "The resistivity times λ is 45.1 × 10⁻¹⁶ Ω m² in the ab plane and 29.4 along c, with a harmonic mean of 38.3.", "The remaining notes are on the crystal's structure and ground state.", "In its magnetic order, a distortion shifts atoms by up to 0.03 Å, which is averaged out in the structure that is given."]}, "run_times": {"this_property": ["r²SCAN single point with band energies, 11 runs (24 atoms, 144 k-points, spin-polarised): from 55 s (bands at 36 k-points) to 3.2 min (bands at 320 k-points) on 16 vCPUs (AMD EPYC), summing to 27 min.", "BoltzTraP2, band interpolation and Boltzmann transport, 5 runs (24 atoms): from 4 s (24 bands, 36 irreducible k-points) to 12 s (26 bands, 1,176 irreducible k-points) on 4 vCPUs (AMD EPYC), summing to 29 s.", "Together these used 7.1 vCPU-hours."]}}